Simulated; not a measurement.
{"formula": "CeNi2Al3", "space_group": "P6/mmm", "property": "magnetic moments under pressure", "method": {"name": "r²SCAN, from cells of slightly less and more volume with the shape and atoms relaxed, at 0 K", "program": "dft", "known_error": "In our tests of r²SCAN on three strongly magnetic metals, the net moment's fall with pressure was within 12% of the measured one in two of them, but three times too small in YFe₂, and in 29 crystals whose d ln m/d ln V was 1 or more, another meta-GGA found no magnetic order in half, and typically differed by a factor of two in the rest."}, "notes": ["The remaining notes are on the crystal's structure and ground state.", "r²SCAN leaves the 4f electron of trivalent Ce at the Fermi level, which can make an insulator a metal. A partly filled 4f shell has several states in r²SCAN, and a calculation can end in one that is up to 0.1 eV per atom above the lowest.", "r²SCAN can give a metal moments that are too large, or that the real one lacks, and can choose the wrong order."], "caution": "Some of these results are doubtful; see the notes after them.", "values": {"log_moment_slope_with_log_volume": 5.36, "hydrostatic_bulk_modulus_GPa": 104}, "structure": {"cell": {"a": 5.267, "c": 4.023}, "sites": [["Ce", "1a", 0, 0, 0], ["Ni", "2c", "1/3", "2/3", 0], ["Al", "3g", 0.5, 0, 0.5]], "relaxed_in": "r²SCAN", "starting_structure": "a calculated one from the Materials Project"}, "ground_state": {"method": "r²SCAN", "program": "dft", "energy_above_hull_meV_per_atom": 13, "magnetic_order": "antiferromagnetic"}, "notes_on_the_results": {"notes": ["With 2% less and more volume (steps of 0.02 in ln V), and the shape and atoms relaxed, in the same magnetic order, the pressure changes by +2.34 and −1.83 GPa, which is a bulk modulus of 104 GPa. Each 1% of volume changes a by 0.37% and c by 0.27%.", "The integral of the spin density's size, which is 0.13 μB per atom, changes by −8.34% when squeezed and by +13.11% when stretched, so d ln m/d ln V is 5.36.", "Its elastic constants give a hydrostatic bulk modulus of 114 GPa instead, so the modulus and any slopes are rough.", "The remaining notes are on the crystal's structure and ground state.", "The crystal lies 13 meV per atom above another structure of this formula, one built by analogy with a form of LaNi₂Al₃, in space group Cmcm."]}, "run_times": {"this_property": ["r²SCAN relaxation in a fixed cell, with its SCF unconverged, 3 runs (12 atoms, 432 k-points, spin-polarised): 72 s to 2.0 min each on 16 vCPUs, summing to 4.5 min.", "r²SCAN relaxation in a fixed cell, 8 runs (12 atoms, 432 k-points, spin-polarised): from 59 s (1 step) to 7.3 min (3 steps) on 16 vCPUs, summing to 23 min.", "Together these used 7.4 vCPU-hours."]}}